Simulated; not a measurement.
{"film": "Ir", "face": "Ir(111)", "precursor": "Ir(hfac)(CO)2", "co_reactants": ["B2H6"], "abbreviations": {"Hhfac": "hexafluoroacetylacetone (enol), C5H2O2F6", "hfac": "hexafluoroacetylacetonate, C5HO2F6"}, "about": "A calculated cycle of thermal atomic layer deposition (ALD), in growth on one face of the film itself, so it says nothing of nucleation on another material. Its values are calculated, and use a measurement only where they say so. The precursor and the process may never have been tried, and volatility wasn't calculated. * marks an adsorbed species, (g) a gas and (s) a solid. Formulas show which atoms are joined, and no multiple bonds.", "caveat": "In rev-vdW-DF2's tests of this slab with Cl, CO and an adatom, a finer k-mesh than the energies' moved an energy of adsorption by up to 0.02 eV (1.0%), a wider cell (where the site was the same) by 0.05 eV (2.3%), and more held layers by 0.06 eV (2.9%), where the percentages are of those energies' mean size.", "series": ["Thermal ALD on Ir(111) with B2H6, in which the metal's precursor changes", "Thermal ALD on Ir(111) from Ir(hfac)(CO)2, in which the co-reactant changes", "Thermal ALD from Ir(hfac)(CO)2 and B2H6, in which the film or its face changes"], "conditions": "Ir(hfac)(CO)2 at 10 Pa for 2 s, then B2H6 at 100 Pa for 10 s, each followed by 5 s in vacuum. Single BH3 units are in equilibrium with larger molecules, which are taken to land as such units with no barrier.", "method": {"slab": "The slab was cut from the crystal at rev-vdW-DF2's lattice (a = 3.859 Å), and is 11.1 Å thick, with its lowest 67% of atoms held.", "dft": "Plane-wave PAW DFT in our DFT code. Each adsorbed fragment and each step was calculated alone on a slab about 11 to 14 Å wide. Learned potentials proposed poses and paths, and rev-vdW-DF2 gave the structures and the adsorbates' harmonic vibrations. r²SCAN+rVV10, optB88-vdW and RPBE are single points on those. optB88-vdW is close kin to rev-vdW-DF2, so their agreement shows little. RPBE has no dispersion, and can leave a molecule unbound on those structures, which acts as a false barrier to its landing, so its kinetics means little for bulky precursors.", "network": "The steps were listed by rule: the loss of each ligand, the scissions of small fragments, chosen transfers of H and of ligands, and the ways to volatile products. A step outside that list may be faster. A metal complex or silane that any of our cycles doses is taken only in the pose in which it lands, even where a step makes it on the face. Some have a form that is lower by 0.2 to about 2 eV, so such a step can be far too slow. A larger ligand breaks down only by the one or two routes that a rough search with the learned potential PET-MAD found easiest, and takes H in one order. That choice matters: for one Ru precursor, adding other cycles' carbon fragments cut the growth 7 to 600 times, and the precursor's own deposition thousands of times.", "rates": "Harmonic transition-state theory, on the adsorbates' own modes less a saddle's lowest, with those under 50 cm⁻¹ raised to that, and ideal gases with their full entropy. There's no tunnelling, and equivalent paths count once. Diffusion and a molecule's landing in its adsorbed state are assumed to have no barrier. An atom joins or leaves a solid, with no barrier, as a bare adatom. On a flat face a lone one usually lies well above the solid, so the last ligand may leave more easily at a real step or island. A metal atom can also do so with one of the face's O, as at a kink, and in a further run with one halogen. Either can give etching, which may or may not be real. Where DFT's layers of a compound film's own elements, or of Al or Zn, gather into islands, atoms also pass straight between those and the solids, which can speed etching as well as growth, though a step's values are a lone adatom's. Other atoms first have to leave theirs.", "simulation": "Our own mean-field rate equations, with 15 sites a nm² and nothing fitted to measurements, ran from the clean face for up to 100 cycles. Residues can go on building up for thousands, so even a growth that isn't marked as still changing may later fall, or stop. By-products never return, one with a metal, Si or B but no C or H leaves no faster than its vapour pressure in that functional allows (where it isn't also a reactant, and the calculated solids and 100 Pa of O2 can make it up; RPBE's is often many powers of ten above the others', and can give false etching), and the face keeps its structure. In a cycle, residues stay on top and block the face, and a solid that their chemical potentials favour is only noted. The precursor was also run by itself, on the steps that all its cycles on this face share, and once more with its metal's carbides, nitrides, oxides and phosphides free to grow and one atomic layer of the film within reach. Any carbon of its own can also become graphite, with no barrier, in a third such run, and in no other. In those three its own O, and its N except on a nitride, are crowded as its other fragments are. No other solid has a surface of its own, so the model can miss the growth of an oxide that ends a real window. The cycles ended sooner only where they repeated exactly, or were very slow to integrate. Any others are marked as still changing if their deposit varied by over 5% plus 0.005 atoms a nm² in the last 30, unless they swing. A swing's mean can depend on the time steps. Si or B that nothing takes up stays adsorbed, so its dose limits itself by assumption. Bare foreign adatoms that are under 1e-20 a site name no solid, unless the face also holds islands of them, or bare carbon chains.", "crowding": "A fragment's binding weakens as in DFT's layers of it, or of one with the same two or more atoms other than H, and steeply beyond the densest, which a small cell can make too sharp for a large ligand. Any other, and NH3, is raised by the layer's spreading pressure times its van der Waals footprint, and if it's volatile by at most its binding. Any attraction in DFT's layers is left out, unless single atoms gather into islands. A gas with a calculated vapour pressure counts as volatile above 1e-4 Pa, a sharp switch that can itself start or stop the growth. Only this cycle's own layers lend their curves, so another cycle on this face may crowd the same fragment differently. A molecule that may lie on top of the layer takes almost no room, so one that evaporates slowly can pile up past a layer. A metal complex's saddle is raised as its reactants are, and any other by the mean of its two sides. There are no hydrogen bonds between unlike species, so NH3 and H2O are hindered too much. In 5678 of our rev-vdW-DF2 calculations of a fragment or a saddle in a layer of another, made after this rule was chosen, the mean rise was 0.52 eV, and 0.80 eV by this rule, whose mean error was 0.50 eV (77% of the rises' mean size). 40% of those layers were of O, CO, Cl or F, and 75% on pure metals. A full layer can jam, since a step's products need their whole size in it, which can give a false lack of growth. Growth can be very sensitive to those sizes: making one residue 7% smaller cut one cycle's a hundredfold, and giving fragments that differ only in H their own sizes, in place of one, moved some onsets by over 200 K, in several functionals alike. The model also assumes that H crowds only H, that bare metal atoms crowd only each other, that a co-reactant's own O, N, halogen, Si, B, Al or Zn species crowd only each other (but for O beside a halide or oxide precursor), and that all the rest crowd each other. In DFT's layers those groups do crowd each other. The assumption stands in for a real layer's defects and for reactions on top of it, so the groups' amounts can add up to more than a real face holds. One further run has a single group. Where a layer was calculated in two cells, and its lone fragment binds more strongly in the wider one than in the narrower, that gain is left out, as is any smaller repulsion. B with one or two H or halogens and no layer of its own is assumed to be crowded as B is, since by its footprint a full layer of B could never leave."}, "checks_against_measurements": ["This model missed our pass mark against published processes (70% of each outcome right, and temperatures within 50 K, better than guessing their median and 75% in order). So did an earlier version, whose cases guided its changes. It ran at its own doses, on flat faces, and is fitted to no case, but wasn't built blind to any. Growth counted, self-limited or not, at any temperature that the paper tried, unless one foreign solid stayed favoured. The figures are rev-vdW-DF2's. Its new cases are too few for a pass. Of 6 processes that grew the metal, it grew it in 3, but all of those are just old cases with one more dose. In 6 that grew an oxide or a nitride, it grew no metal, but nothing else either. For 7 precursors, its temperatures of decomposition were a mean 219 K from the published ones (42% of the absolute temperature; +162 K with its sign), or 120 K (23%; +40 K) if their carbon can become graphite, against 85 K for guessing their median. Many of the published ones are only upper bounds, and one is disputed. On the old cases, which are no test of the changes, it grew the metal in 19 of the 24 that did (RPBE in 4, and rev-vdW-DF2 in 2 if every adsorbate crowds every other), and wrongly in 3 of the 11 that didn't. It was off by 78 K (16%; +58 K) in 18 lowest reported temperatures of growth, against 47 K for guessing, and by 267 K (50%; +255 K) in 8 of decomposition, or 126 K (24%; +37 K) with graphite, against 86 K. Temperatures outside 50 to 650 °C count as those ends, and without graphite 9 of the 15 precursors didn't decompose below 650 °C. Most of the processes that grew the metal burn the ligands of Ru, Rh or Ir, and none confirms the model's growth from a chloride, or of a silicide or an aluminide.", "Against the tabulated enthalpies of 26 whole reactions of 12 precursors (halides, carbonyls and RuO₄), for each molecule of precursor, the mean absolute error was 1.57 eV (47% of the mean size) in rev-vdW-DF2, 1.59 (47%) in r²SCAN+rVV10, 1.94 (57%) in optB88-vdW and 1.76 (52%) in RPBE. Every one was too far uphill in every method, so the methods' spread doesn't show this error. VASP repeated three of them in all but RPBE, and was a further 0.05 to 0.36 eV uphill (2% to 13% of the error). In rev-vdW-DF2, 93 differences between them of over 0.3 eV (5.1 on average) were 15% off, and 95% had the right sign. So rev-vdW-DF2 missed our pass mark (0.5 eV and 15%). For 3 that burn two precursors' ligands, the mean absolute error was 5.53 eV (8.9% of the mean size) in rev-vdW-DF2, 4.46 (7.1%) in r²SCAN+rVV10, 5.67 (9.1%) in optB88-vdW and 4.88 (7.8%) in RPBE. So rev-vdW-DF2 missed our pass mark (the same).", "Against 15 barriers of small molecules on Ru, Rh, Ir and NiAl, derived from measurements (three are those of functionals that match molecular beams, one of them RPBE), the mean absolute error was 0.41 eV (46% of the mean size) in rev-vdW-DF2, 0.50 (55%) in r²SCAN+rVV10, 0.35 (39%) in optB88-vdW and 0.16 (18%) in RPBE. On average rev-vdW-DF2 put the 7 from the gas 0.56 eV (77%) too low, the 5 splittings on the surface 0.29 eV (31%) too low and the 3 recombinations 0.28 eV (22%) too high. In rev-vdW-DF2, 29 differences between them of over 0.2 eV (0.87 on average) were 58% off, and 86% had the right sign. So rev-vdW-DF2 missed our pass mark (0.2 eV and 25%, with differences under 50% off and 85% right in sign). RPBE met it. Trends between faces are barely tested. No measured case had a halogen, a precursor or a large ligand, or was on Mo or a silicide.", "Against 9 binding energies of H, O and small molecules on Ru, Rh and Ir, derived from measurements, the mean absolute error was 0.33 eV (29% of the mean size) in rev-vdW-DF2, 0.49 (43%) in r²SCAN+rVV10, 0.33 (29%) in optB88-vdW and 0.29 (25%) in RPBE. In rev-vdW-DF2, all of them were too strong. RPBE's error is mostly that of NH₃ and two alkanes, which it binds too weakly or not at all. In rev-vdW-DF2, 7 differences between them of over 0.2 eV (0.61 on average) were 25% off, and 100% had the right sign. So rev-vdW-DF2 missed our pass mark (0.2 eV and 25%, with differences under 50% off and 85% right in sign). Trends between faces are barely tested. No measured case had a halogen, a precursor or a large ligand, or was on Mo or a compound."], "this_network": {"fragments": 64, "steps": {"with a saddle": 87, "with no saddle on their lowest proposed path": 1, "with an estimated top": 3, "dropped, since a fragment of theirs falls apart by itself": 1, "left out for want of a value": 1}, "layers": 14, "left_out": ["BH2OC(CF3)(CHC(CF3)(O))* → hfac* + BH2*"]}, "how_steps_are_given": "Each functional's list is the reaction energy and the barrier (electronic, in eV), and log10 of the rate constant per second at 200, 300 and 400 °C. All are for the bare face, and count from reactants that lie apart, so crowding changes them. A rate is the constant times each reactant's coverage, and a landing's is for one site at its dose's pressure. The bonds and the prefactor are rev-vdW-DF2's, and the prefactor goes with the electronic barrier at 300 °C. The lists of fastest steps rank only scissions, chosen transfers and desorption, and not additions or most other reverse steps, which may be faster.", "cycle": {"simulation": "rev-vdW-DF2's at 400 °C", "outcome": "no growth of Ir, with solid B favoured", "route": "A closed route for one unit of film, which doesn't run at any useful rate. It's pieced together from the commonest steps in any of that simulation's cycles, with a preference for taking up a co-reactant and for ordinary by-products.", "net": {"reaction": "Ir(hfac)(CO)2(g) + BH3(g) → Ir(s) + BH2OC(CF3)(CHC(CF3)(O))(g) + 2 CO(g) + 1/2 H2(g)", "electronic energy, and free energy at 200, 300 and 400 °C with each gas at 1 bar, in eV": {"rev-vdW-DF2": [-0.48, -1.52, -1.73, -1.93], "r²SCAN+rVV10": [-0.4, -1.44, -1.65, -1.85], "optB88-vdW": [-0.37, -1.42, -1.62, -1.82], "RPBE": [-0.11, -1.15, -1.36, -1.55]}, "agreement": "The functionals agree on the sign at 300 °C, where they differ by up to 0.37 eV, or 23% of its mean size.", "by_other_methods": {"about": "Enthalpy at 298 K, partly from measurement. The gases and the solid's free atoms are in each method, in Gaussians, with rev-vdW-DF2's vibrations. The atoms condense by their elements' measured enthalpies of sublimation (CRC Handbook, 2000), and a compound forms from its elements in rev-vdW-DF2. It has no spin–orbit coupling, whose lowering of a heavy atom would put deposition further downhill. No rate or simulation uses it. Against the tabulated enthalpies of 12 reductions of gaseous halides and oxides by H₂, the mean absolute error was 0.46 eV (20% of the mean size) in ωB97M-V, 0.55 (23%) in ωB97M(2) and 0.35 (15%) in CCSD(T). So ωB97M-V missed our pass mark (0.5 eV and 15%). On the 26 reactions by which the slabs' methods were checked, the mean absolute error was 0.72 eV (21% of the mean size) in ωB97M-V, 0.85 (25%) in ωB97M(2) and 0.32 (9.4%) in CCSD(T). On the 3 that burn ligands, the mean absolute error was 1.68 eV (2.7% of the mean size) in ωB97M-V, 1.68 (2.7%) in ωB97M(2) and 0.32 (2.1%) in CCSD(T) (on the 1 that gave a value). No scored case had Rh or Ir.", "enthalpy_at_25_°C_eV": {"CCSD(T)": -0.71, "ωB97M-V": -1.07, "ωB97M(2)": -0.29}}}, "doses": [{"dose": "Ir(hfac)(CO)2", "sum": "Ir(hfac)(CO)2(g) → Ir(s) + CF3C(O)CC(CF3)O* + 2 CO(g) + 1/2 H2(g)", "steps": [{"step": "Ir(hfac)(CO)2(g) → Ir(hfac)(CO)2*", "rev-vdW-DF2": [-2.85, 0.0, 3.6, 3.5, 3.5], "r²SCAN+rVV10": [-3.62, 0.0, 3.6, 3.5, 3.5], "optB88-vdW": [-2.84, 0.0, 3.6, 3.5, 3.5], "RPBE": [-0.07, 0.0, -2.3, -2.4, -2.4]}, {"step": "Ir(hfac)(CO)2* → Ir(hfac)(CO)* + CO*", "rev-vdW-DF2": [-0.17, 0.32, 9.6, 10.3, 10.7], "r²SCAN+rVV10": [-0.23, 0.28, 10.1, 10.6, 11.0], "optB88-vdW": [-0.2, 0.3, 9.8, 10.4, 10.8], "RPBE": [-0.38, 0.22, 10.6, 11.1, 11.4], "bonds_at_the_saddle": "Ir–C 2.92 Å", "log10_prefactor": 13.1}, {"step": "Ir(hfac)(CO)* → Ir(hfac)* + CO*", "rev-vdW-DF2": [-0.08, 0.44, 8.3, 9.2, 9.9], "r²SCAN+rVV10": [0.15, 0.65, 6.2, 7.4, 8.3], "optB88-vdW": [-0.07, 0.43, 8.5, 9.4, 10.0], "RPBE": [-1.31, 0.0, 13.0, 13.1, 13.1], "bonds_at_the_saddle": "Ir–C 2.72 Å", "log10_prefactor": 13.1}, {"step": "Ir(hfac)* → Ir(CF3C(O)CC(CF3)O)* + H*", "rev-vdW-DF2": [0.0, 1.24, 1.0, 2.9, 4.4], "r²SCAN+rVV10": [-0.38, 1.02, 3.4, 5.0, 6.1], "optB88-vdW": [0.13, 1.4, -0.7, 1.6, 3.2], "RPBE": [1.36, 2.58, -13.3, -8.8, -5.6], "bonds_at_the_saddle": "C–H 1.50 Å", "log10_prefactor": 13.9}, {"step": "Ir(CF3C(O)CC(CF3)O)* → Ir* + CF3C(O)CC(CF3)O*", "rev-vdW-DF2": [0.37, 1.01, 2.5, 4.5, 5.8], "r²SCAN+rVV10": [0.48, 1.1, 1.5, 3.6, 5.1], "optB88-vdW": [0.31, 0.95, 3.2, 5.0, 6.3], "RPBE": [0.12, 0.87, 4.0, 5.7, 6.8], "bonds_at_the_saddle": "Ir–O 2.61 Å", "log10_prefactor": 13.4}, {"step": "CO* → CO(g)", "times": "2", "rev-vdW-DF2": [2.18, 2.18, -6.5, -2.7, 0.0], "r²SCAN+rVV10": [2.43, 2.43, -9.2, -4.8, -1.8], "optB88-vdW": [2.13, 2.13, -6.0, -2.3, 0.4], "RPBE": [1.8, 1.8, -2.5, 0.7, 2.9], "log10_prefactor": 16.5}, {"step": "2 H* → H2*", "times": "1/2", "rev-vdW-DF2": [0.96, 1.01, 4.0, 6.0, 7.3], "r²SCAN+rVV10": [1.18, 1.19, 2.2, 4.4, 6.0], "optB88-vdW": [0.88, 0.95, 4.7, 6.5, 7.8], "RPBE": [0.77, 0.93, 4.9, 6.7, 7.9], "bonds_at_the_saddle": "H–H 0.76 Å", "log10_prefactor": 14.9}, {"step": "H2* → H2(g)", "times": "1/2", "rev-vdW-DF2": [0.05, 0.05, 11.1, 11.0, 11.0], "r²SCAN+rVV10": [0.06, 0.06, 11.0, 10.9, 10.9], "optB88-vdW": [0.06, 0.06, 11.0, 10.9, 10.9], "RPBE": [-0.02, 0.0, 11.8, 11.6, 11.5], "log10_prefactor": 11.4}, {"step": "Ir* → Ir(s)", "reaction_energy_eV": {"rev-vdW-DF2": -1.83, "r²SCAN+rVV10": -1.93, "optB88-vdW": -1.73, "RPBE": -1.72}}]}, {"dose": "B2H6", "sum": "CF3C(O)CC(CF3)O* + BH3(g) → BH2OC(CF3)(CHC(CF3)(O))(g)", "steps": [{"step": "CF3C(O)CC(CF3)O* → CC(CF3)O* + CF3CO*", "rev-vdW-DF2": [-0.19, 0.61, 6.9, 7.9, 8.6], "r²SCAN+rVV10": [-0.28, 0.56, 7.4, 8.3, 9.0], "optB88-vdW": [-0.11, 0.7, 5.9, 7.1, 7.9], "RPBE": [-0.24, 0.77, 5.0, 6.4, 7.3], "bonds_at_the_saddle": "C–C 1.98 Å", "log10_prefactor": 13.2}, {"step": "BH3(g) → BH3*", "rev-vdW-DF2": [-2.78, 0.0, 0.8, 2.4, 3.6], "r²SCAN+rVV10": [-3.21, 0.0, 0.1, 1.9, 3.2], "optB88-vdW": [-2.49, 0.0, 1.4, 2.9, 4.0], "RPBE": [-2.15, 0.0, 1.3, 2.9, 4.0]}, {"step": "BH3* → BH2* + H*", "note": "In DFT further bonds parted beyond its top.", "rev-vdW-DF2": [0.0, 0.01, 12.9, 13.0, 13.0], "r²SCAN+rVV10": [-0.03, 0.02, 12.8, 12.9, 12.9], "optB88-vdW": [0.0, 0.0, 13.0, 13.1, 13.1], "RPBE": [0.03, 0.03, 13.0, 13.1, 13.1], "bonds_at_the_saddle": "B–H 1.39 Å", "log10_prefactor": 13.1}, {"step": "BH2* → BH* + H*", "rev-vdW-DF2": [-0.43, 0.01, 13.0, 13.0, 13.1], "r²SCAN+rVV10": [-0.36, 0.03, 12.8, 12.9, 12.9], "optB88-vdW": [-0.52, 0.0, 13.0, 13.1, 13.1], "RPBE": [-0.5, 0.0, 13.0, 13.1, 13.1], "bonds_at_the_saddle": "B–H 1.44 Å", "log10_prefactor": 13.2}, {"step": "CC(CF3)O* + H* → CHC(CF3)O*", "rev-vdW-DF2": [-0.11, 0.5, 7.8, 8.7, 9.3], "r²SCAN+rVV10": [0.02, 0.51, 7.7, 8.6, 9.2], "optB88-vdW": [-0.19, 0.52, 7.6, 8.5, 9.1], "RPBE": [-0.34, 0.5, 7.7, 8.6, 9.2], "bonds_at_the_saddle": "C–H 1.54 Å", "log10_prefactor": 13.0}, {"step": "CHC(CF3)O* + CF3CO* → hfac*", "rev-vdW-DF2": [0.39, 0.83, 3.6, 5.1, 6.2], "r²SCAN+rVV10": [0.33, 0.88, 3.1, 4.7, 5.9], "optB88-vdW": [0.39, 0.77, 4.2, 5.7, 6.7], "RPBE": [1.02, 1.12, 0.6, 2.6, 4.1], "bonds_at_the_saddle": "C–C 2.14 Å", "log10_prefactor": 12.5}, {"step": "hfac* + BH* → BHOC(CF3)(CHC(CF3)(O))*", "rev-vdW-DF2": [-0.13, 4.6, 5.9, 6.9], "r²SCAN+rVV10": [-0.02, 0.87, 3.3, 4.8, 5.9], "optB88-vdW": [-0.23, 0.76, 4.4, 5.8, 6.8], "RPBE": [-0.15, 0.86, 3.4, 5.0, 6.1], "bonds_at_the_saddle": "B–O 2.10 Å", "log10_prefactor": 12.5}, {"step": "BHOC(CF3)(CHC(CF3)(O))* + H* → BH2OC(CF3)(CHC(CF3)(O))*", "note": "Its lowest proposed path had no saddle. Any further barrier is the height of a pose on that path over the lowest one.", "rev-vdW-DF2": [0.22, 0.22, 10.4, 10.9, 11.2], "r²SCAN+rVV10": [0.17, 0.18, 10.9, 11.3, 11.5], "optB88-vdW": [0.29, 0.29, 9.7, 10.2, 10.7], "RPBE": [0.29, 0.29, 9.7, 10.3, 10.7], "log10_prefactor": 12.8}, {"step": "BH2OC(CF3)(CHC(CF3)(O))* → BH2OC(CF3)(CHC(CF3)(O))(g)", "rev-vdW-DF2": [2.24, 2.24, -5.4, -1.2, 1.8], "r²SCAN+rVV10": [3.03, 3.03, -13.9, -8.1, -4.1], "optB88-vdW": [2.15, 2.15, -4.4, -0.3, 2.5], "RPBE": [-0.03, 0.0, 13.0, 13.1, 13.1], "log10_prefactor": 18.6}]}]}, "competing_reactions": {"fastest_steps_of_each_reactant_and_ligand": {"Ir(hfac)(CO)2*": [{"step": "Ir(hfac)(CO)2* → Ir(hfac)(CO)* + CO*", "values": "as above"}, {"step": "Ir(hfac)(CO)2* → Ir(CO)2* + hfac*", "note": "Its top is the highest of several saddles.", "rev-vdW-DF2": [0.14, 0.85, 4.2, 5.8, 6.9], "r²SCAN+rVV10": [0.12, 0.81, 4.6, 6.1, 7.2], "optB88-vdW": [0.18, 0.87, 3.9, 5.6, 6.7], "RPBE": [-0.08, 0.88, 3.9, 5.5, 6.7], "bonds_at_the_saddle": "Ir–O 2.31 Å", "log10_prefactor": 13.3}, {"step": "Ir(hfac)(CO)2* → Ir(CF3C(O)CC(CF3)O)(CO)2* + H*", "rev-vdW-DF2": [-0.1, 1.06, 3.5, 5.3, 6.6], "r²SCAN+rVV10": [-0.16, 1.05, 3.7, 5.4, 6.7], "optB88-vdW": [0.01, 1.18, 2.2, 4.2, 5.6], "RPBE": [-0.15, 1.0, 4.1, 5.8, 7.0], "bonds_at_the_saddle": "C–H 1.47 Å", "log10_prefactor": 14.6}, {"step": "Ir(hfac)(CO)2* → Ir(hfac)(CO)2(g)", "rev-vdW-DF2": [2.85, 2.85, -10.7, -5.4, -1.8], "r²SCAN+rVV10": [3.62, 3.62, -18.9, -12.2, -7.5], "optB88-vdW": [2.84, 2.84, -10.7, -5.4, -1.7], "RPBE": [0.07, 0.07, 13.0, 13.1, 13.1], "log10_prefactor": 19.6}], "BH3*": [{"step": "BH3* → BH2* + H*", "values": "as above"}, {"step": "BH3* → BH3(g)", "rev-vdW-DF2": [2.78, 2.78, -13.2, -8.0, -4.4], "r²SCAN+rVV10": [3.21, 3.21, -17.8, -11.8, -7.6], "optB88-vdW": [2.49, 2.49, -10.1, -5.4, -2.2], "RPBE": [2.15, 2.15, -6.5, -2.4, 0.4], "log10_prefactor": 16.5}], "CO*": [{"step": "CO* → CO(g)", "values": "as above"}, {"step": "CO* → C* + O*", "rev-vdW-DF2": [1.25, 3.12, -20.5, -14.8, -10.8], "r²SCAN+rVV10": [1.18, 3.24, -21.8, -15.9, -11.8], "optB88-vdW": [1.36, 3.23, -21.7, -15.8, -11.7], "RPBE": [1.66, 3.49, -24.5, -18.1, -13.6], "bonds_at_the_saddle": "C–O 1.82 Å", "log10_prefactor": 12.6}], "hfac*": [{"step": "hfac* → CHC(CF3)O* + CF3CO*", "rev-vdW-DF2": [-0.39, 0.44, 8.8, 9.6, 10.2], "r²SCAN+rVV10": [-0.33, 0.55, 7.6, 8.6, 9.3], "optB88-vdW": [-0.39, 0.38, 9.4, 10.1, 10.6], "RPBE": [-1.02, 0.1, 12.4, 12.6, 12.7], "bonds_at_the_saddle": "C–C 2.14 Å", "log10_prefactor": 13.5}, {"step": "hfac* → CF3C(O)CC(CF3)O* + H*", "rev-vdW-DF2": [-0.09, 0.68, 7.6, 8.6, 9.4], "r²SCAN+rVV10": [-0.07, 0.7, 7.4, 8.5, 9.3], "optB88-vdW": [-0.1, 0.78, 6.6, 7.8, 8.6], "RPBE": [-0.44, 0.65, 7.9, 8.9, 9.6], "bonds_at_the_saddle": "C–H 1.54 Å", "log10_prefactor": 14.6}]}, "the_precursor_alone": {"about": "One dose and purge of the precursor on the clean face at 400 °C, in rev-vdW-DF2's simulation.", "gases_given_off_less_taken_up_per_nm2": {"CO(g)": 6.2, "Ir(hfac)(CO)2(g)": -3.1, "CF3CHO(g)": 2.1, "H2(g)": 0.48, "CO2(g)": 0.32, "HF(g)": 0.11, "O2(g)": 0.1}, "left_on_each_nm2": {"CF*": 4.5, "CF3C(O)CC(CF3)O*": 1.1, "O*": 0.77, "CC(CF3)O*": 0.41, "CF3CO*": 0.15}, "one_of_its_routes": "Ir(hfac)(CO)2(g) → Ir(s) + CF3C(O)CC(CF3)O* + 2 CO(g) + 1/2 H2(g)", "steps": [{"step": "Ir(hfac)(CO)2(g) → Ir(hfac)(CO)2*", "values": "as above"}, {"step": "Ir(hfac)(CO)2* → Ir(hfac)(CO)* + CO*", "values": "as above"}, {"step": "Ir(hfac)(CO)* → Ir(CO)* + hfac*", "note": "Its top is the highest of several saddles.", "rev-vdW-DF2": [0.27, 0.68, 5.7, 6.9, 7.8], "r²SCAN+rVV10": [0.24, 0.67, 5.9, 7.1, 7.9], "optB88-vdW": [0.35, 0.74, 5.1, 6.4, 7.4], "RPBE": [0.34, 0.74, 5.1, 6.4, 7.4], "bonds_at_the_saddle": "Ir–O 3.19 Å", "log10_prefactor": 13.0}, {"step": "hfac* → CF3C(O)CC(CF3)O* + H*", "values": "as above"}, {"step": "Ir(CO)* → Ir* + CO*", "rev-vdW-DF2": [0.11, 0.48, 7.4, 8.2, 8.8], "r²SCAN+rVV10": [0.08, 0.45, 7.6, 8.4, 9.0], "optB88-vdW": [0.12, 0.52, 6.9, 7.9, 8.5], "RPBE": [0.26, 0.73, 4.7, 6.0, 7.0], "bonds_at_the_saddle": "Ir–C 2.27 Å", "log10_prefactor": 12.4}, {"step": "CO* → CO(g)", "times": "2", "values": "as above"}, {"step": "2 H* → H2*", "times": "1/2", "values": "as above"}, {"step": "H2* → H2(g)", "times": "1/2", "values": "as above"}, {"step": "Ir* → Ir(s)", "values": "as above"}]}, "by_thermodynamics": {"about": "Each reactant's most favourable overall reaction by itself or with the film, whatever its rate, among the calculated solids and this network's gases, by rev-vdW-DF2's free energy at 300 °C.", "Ir(hfac)(CO)2": {"reaction": "Ir(hfac)(CO)2(g) → 5/6 IrF6(s) + 1/6 Ir(s) + 5 C(s) + 2 CO2(g) + HF(g)", "electronic energy, and free energy at 200, 300 and 400 °C with each gas at 1 bar, in eV": {"rev-vdW-DF2": [-0.59, -1.8, -2.03, -2.26], "r²SCAN+rVV10": [-0.62, -1.82, -2.05, -2.28], "optB88-vdW": [-0.9, -2.1, -2.33, -2.56], "RPBE": [0.02, -1.19, -1.42, -1.65]}, "agreement": "The functionals agree on the sign at 300 °C, where they differ by up to 0.91 eV, or 46% of its mean size."}, "B2H6": {"reaction": "2 Ir(s) + B2H6(g) → 2 IrB(s) + 3 H2(g)", "electronic energy, and free energy at 200, 300 and 400 °C with each gas at 1 bar, in eV": {"rev-vdW-DF2": [-0.9, -2.27, -2.48, -2.7], "r²SCAN+rVV10": [-0.87, -2.24, -2.45, -2.67], "optB88-vdW": [-0.77, -2.14, -2.35, -2.57], "RPBE": [-0.65, -2.02, -2.23, -2.45]}, "agreement": "The functionals agree on the sign at 300 °C, where they differ by up to 0.25 eV, or 11% of its mean size."}}, "decomposition_in_the_gas": {"method": "Single points in Gaussian bases in our DFT code, on PBE0-D3(BJ) structures, for the single steps that a search with the learned potential OrbMol-v2 found likeliest. Saddles have transition-state theory's rates, and bonds that break without one a ceiling, from rejoining at every collision. The rates are for 10 Pa of the vapour in 100 Pa of N2, and are forward ones alone, so less is lost where the products rejoin. Surfaces, chains and routes of several steps aren't counted, and can be far faster. Against 5 measured rates of silanes' and aluminium alkyls' eliminations at high pressure, the rates were off by a mean factor of 18.1 in ωB97M-V, 19.8 in PBE0-D3(BJ) and 86.0 in r²SCAN-D4. As free-energy barriers, in ωB97M-V, 8 differences between them of over 0.2 eV (0.68 on average) were 29% off, and 100% had the right sign. So ωB97M-V missed our pass mark (tenfold, with differences under 50% off and 85% right in sign). No transition metal's rate was checked, nor the slowing at low pressure. These rates aren't in the simulation.", "Ir(hfac)(CO)2": {"fastest_at_400_°C": "Ir(hfac)(CO)2 → Ir(hfac)(CO) + CO", "log10 of a ceiling on the calculated channels' forward rate per second at 200, 300 and 400 °C": {"ωB97M-V": [-11.9, -6.6, -2.9], "PBE0-D3(BJ)": [-14.6, -9.0, -4.9], "r²SCAN-D4": [-12.3, -7.7, -4.5], "ωB97M(2)": [-13.8, -8.2, -4.3], "CCSD(T)": [-13.0, -7.5, -3.6]}}, "B2H6": {"fastest_at_400_°C": "BH3 → BH + H2", "doubts": ["These are the rates of the route through single BH3 alone, and neither the vapour's rate nor a ceiling on it: at 300 °C it's mostly oligomers, which may decompose far faster by themselves.", "The splitting of B2H6 isn't counted as decomposition. In ωB97M-V, under 0.1% of the formula units in 10 Pa are single BH3 at 100 °C, and 12.3% at 400 °C. The total lacks their reactions with each other, and the oligomers' own channels."], "log10 of the calculated channels' forward rate per second at 200, 300 and 400 °C": {"ωB97M-V": [-31.9, -23.5, -17.6], "PBE0-D3(BJ)": [-34.6, -25.7, -19.4], "r²SCAN-D4": [-33.9, -25.1, -19.0], "ωB97M(2)": [-32.9, -24.3, -18.2], "CCSD(T)": [-30.6, -22.4, -16.6]}}}}, "simulated_growth": {"about": "Simulated every 25 °C. Growth is the metal's atoms a nm² in the last cycle, and counts from 0.15. It's unlimited, as in chemical vapour deposition, if it's over 30 or if a dose of the precursor by itself still deposits over a quarter as much after 200 to 1,900 s of it, on the shared steps, which lack any traps or routes that this cycle's add. That deposit may then still be changing, by tenfold or more. What one reactant deposits otherwise is named at about that share, and etching is a net loss of the metal. Such rates assume an endless supply of gas. Self-limited growth needn't be saturated, since the cycle may clear the residues that stop a reactant by itself. A window is where growth is self-limited, the metal's share of the deposit is within 9 at.% of the film's, the precursor doesn't go on depositing with its residues, and no foreign solid is named. One is named only if it's favoured at the end of every dose (in unlimited growth, of the precursor's), among the elements and the incomplete set of compounds, nearly all binary, that were calculated. The face also has to hold over one atom a nm² of each of its foreign elements, even if only in whole ligands, so a solid may be favoured within a window too. Of several, the one that gains most for each of its atoms is named, though another may be more stable. All four functionals put every checked deposition from a halide, a carbonyl or RuO4 too far uphill, by about half of its enthalpy's mean size, so a lack of growth, or etching, may be false even where they agree.", "doubt": "The precursor's carbon has no sink in the model's main runs, so any that stays shuts the face, and limits the growth by assumption. A lack of deposition by the precursor alone, or a window's upper end, is therefore no sign that it's stable. In the other limit, if its carbon can also become graphite with no barrier, which may be too easy, the precursor alone still stops up to 650 °C in rev-vdW-DF2. Other residues, or fragments that don't reach bare C, can still shut the face, so that is no sign of stability either. Near or below the simulated amounts of B*, DFT's layers rebuild the face or react, so their saturation is unsure, and a real face may go on reacting.", "rev-vdW-DF2": {"outcomes": {"50 °C": "no growth of Ir, with solid B2O3 favoured", "75 to 275 °C": "no growth of Ir, with solid B6O favoured", "300 to 650 °C": "no growth of Ir, with solid B favoured"}, "°C": [100, 150, 200, 250, 300, 350, 400], "Ir in a cycle": [0, 0.007, 0, 0, 0, 0, 0], "Ir from the precursor alone, with no sink for its carbon": [0, 0.011, 0, 0, 0, 0, 0], "Ir from the precursor alone, if its residues can form solids, and its carbon graphite, with no barrier": [0, 0.013, 0, 0, 0, 0, 0], "still_changing_in_the_last_cycle": "150 °C", "C left in broken ligands by its first dose": [6.0, 6.3, 6.9, 11, 12, 12, 11], "at_400_°C_where_the_cycles_give_no_growth": {"left_on_each_nm2": {"B*": 24, "CF*": 10}, "most_limiting_step": "The face is still slowly filling with C, of which the doses remove less than they bring."}}, "r²SCAN+rVV10": {"outcomes": {"50 °C": "no growth of Ir, with solid B13C2 favoured", "75 °C": "no growth of Ir, with solid B2O3 favoured", "100 to 300 °C": "no growth of Ir, with solid B6O favoured", "325 to 650 °C": "no growth of Ir, with solid B favoured"}, "°C": [100, 150, 200, 250, 300, 350, 400], "Ir in a cycle": [0, 0.0067, 0, 0, 0, 0, 0], "Ir from the precursor alone, with no sink for its carbon": [0, 0, 0, 0, 0, 0, 0], "Ir from the precursor alone, if its residues can form solids, and its carbon graphite, with no barrier": [0, 0, 0.0057, 0, 0, 0, 0], "still_changing_in_the_last_cycle": "175 and 425 °C", "C left in broken ligands by its first dose": [6.8, 6.3, 6.6, 8.8, 12, 12, 12], "at_400_°C_where_the_cycles_give_no_growth": {"left_on_each_nm2": {"B*": 24, "CC(CF3)O*": 2.9, "CF*": 2.1, "C2*": 0.25}, "most_limiting_step": "None was confirmed. Making BH3* → BH2* + H* ten times faster both ways raises the growth a few cycles later from 0.00081 to 0.0016, the most of 1 tried that pile up no residue, but that gain fades. Over the last 20 of 200 more cycles the mean growth is 0.0009 with that haste, and 0.00075 without. No other step was followed so long."}}, "optB88-vdW": {"outcomes": {"50 to 75 °C": "no growth of Ir, with solid B2O3 favoured", "100 to 350 °C": "no growth of Ir, with solid B6O favoured", "375 to 650 °C": "no growth of Ir, with solid B favoured"}, "°C": [100, 150, 200, 250, 300, 350, 400], "Ir in a cycle": [0, 0, 0, 0, 0, 0, 0], "Ir from the precursor alone, with no sink for its carbon": [0, 0.016, 0, 0, 0, 0, 0], "Ir from the precursor alone, if its residues can form solids, and its carbon graphite, with no barrier": [0, 0.018, 0, 0, 0, 0, 0], "still_changing_in_the_last_cycle": "150 °C", "C left in broken ligands by its first dose": [6.4, 6.5, 7.6, 12, 13, 13, 12], "at_400_°C_where_the_cycles_give_no_growth": {"left_on_each_nm2": {"B*": 24, "CF*": 10, "O*": 0.059, "F*": 0.052}, "most_limiting_step": "The face is still slowly filling with C and F, of which the doses remove less than they bring."}}, "RPBE": {"outcomes": {"50 to 650 °C": "no growth of Ir, with solid B favoured"}, "°C": [100, 150, 200, 250, 300, 350, 400], "Ir in a cycle": [0, 0, 0, 0, 0, 0, 0], "Ir from the precursor alone, with no sink for its carbon": [0, 0, 0, 0, 0, 0, 0], "Ir from the precursor alone, if its residues can form solids, and its carbon graphite, with no barrier": [0, 0, 0, 0, 0, 0, 0], "C left in broken ligands by its first dose": [0, 0, 0, 0, 0, 0, 0], "at_400_°C_where_the_cycles_give_no_growth": {"left_on_each_nm2": {"B*": 24, "CF*": 0.53, "O*": 0.096}, "most_limiting_step": "The face is still slowly filling with C and F, of which the doses remove less than they bring."}}, "rev-vdW-DF2, if every adsorbate crowds every other": {"50 to 100 °C": "no growth of Ir, with solid IrB favoured", "125 to 400 °C": "no growth of Ir, with solid B favoured", "425 to 475 °C": "no growth of Ir, with solid C favoured", "500 to 650 °C": "no growth of Ir, with solid B favoured"}}, "one_simulated_cycle": {"about": "Cycle 100 of rev-vdW-DF2's simulation at 400 °C, on each nm². Only the largest amounts are given.", "doses": [{"dose": "Ir(hfac)(CO)2", "gases_given_off_less_taken_up": {}, "left_after_its_purge": {"B*": 24, "CF*": 10}}, {"dose": "B2H6", "gases_given_off_less_taken_up": {}, "left_after_its_purge": {"B*": 24, "CF*": 10}}]}, "simulated_window_up_to_400_°C": {"rev-vdW-DF2": "none", "r²SCAN+rVV10": "none", "optB88-vdW": "none", "RPBE": "none", "agreement": "No functional has one.", "rev-vdW-DF2, if every adsorbate crowds every other": "none", "rev-vdW-DF2, if the steps whose tops weren't found have no barrier": "none"}}